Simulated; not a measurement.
{"formula": "DyZnIn", "space_group": "P6_3/mmc", "property": "Bader charges", "method": {"name": "r²SCAN, with Bader's analysis of the density", "program": "our DFT code", "known_error": "In our tests on ten compounds of lanthanides with 4f in the core, our DFT code's charge on the lanthanide was 0.03 to 0.08 e higher than VASP's, and no other element's differed by more."}, "notes": ["A Bader charge is not an oxidation state: in a salt it's usually smaller, and in an alloy it also counts how the atoms share the space.", "Our own script averages the atoms' charges, and gives any maximum of the density on a bond between two like atoms of a non-metal or metalloid to those atoms.", "Electrons between the atoms, as in an electride, count as an atom's unless the density has a maximum there.", "The remaining notes are on the crystal's structure and ground state.", "Dy is calculated as trivalent, with its 4f electrons held in the core, so their moment and levels are left out. Its PAW file is pslibrary's, regenerated with an added f projector that was set by agreement with VASP."], "caution": "The crystal's structure or ground state is in some doubt; see the notes after the results.", "values": {"mean_charges_e": {"Dy": 1.44, "Zn": -0.53, "In": -0.91}, "mean_basin_volumes_Å3": {"Dy": 18.7, "Zn": 20.4, "In": 28.0}}, "structure": {"cell": {"a": 4.612, "c": 7.281}, "sites": [["Dy", "2a", 0, 0, 0], ["Zn", "2c", "1/3", "2/3", 0.25], ["In", "2d", "1/3", "2/3", 0.75]], "relaxed_in": "r²SCAN", "starting_structure": "a calculated one from the Materials Project"}, "ground_state": {"method": "r²SCAN", "program": "our DFT code", "energy_above_hull_meV_per_atom": 0, "magnetic_order_without_4f_moments": "none"}, "notes_on_the_results": {"notes": ["The remaining notes are on the crystal's structure and ground state.", "Learned potentials relaxed some other structures of this formula and put them higher, and DFT didn't calculate them, so one may still be lower."]}, "run_times": {"this_property": ["Our DFT code, r²SCAN single point with Bader charges (6 atoms, 847 k-points): 16 s on 4 vCPUs (AMD EPYC)."]}}